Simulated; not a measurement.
{"formula": "La2BiAsO6", "space_group": "Cmc2_1", "property": "band gap under pressure", "method": {"name": "r²SCAN, from cells of slightly less and more volume with the shape and atoms relaxed, at 0 K", "program": "dft", "known_error": "In our tests of r²SCAN on nine mostly stiff crystals without moments, the gap's dE/d ln V was on average 1.0 eV from the measured one and its dE/dP 7 meV per GPa, though a soft crystal's error per GPa can be many times that."}, "notes": ["The slopes leave out spin–orbit coupling, which can change them.", "The remaining notes are on the crystal's structure and ground state.", "With spin–orbit coupling a gap in r²SCAN is usually too narrow, so it needn't be nearer the real one than the gap without."], "caution": "Some of these results are doubtful; see the notes after them.", "structure": {"cell": {"a": 9.346, "b": 11.595, "c": 6.22}, "sites": [["La", "8b", 0.2, 0.1126, 0], ["Bi", "4a", 0, 0.4023, 0.004], ["As", "4a", 0, 0.17, 0.4378], ["O", "4a", 0, 0.0457, 0.2578], ["O", "4a", 0, 0.2281, 0.8979], ["O", "8b", 0.1458, 0.2492, 0.3253], ["O", "8b", 0.1681, 0.4697, 0.7921]], "relaxed_in": "r²SCAN", "starting_structure": "a calculated one from the Open Quantum Materials Database"}, "values": {"gap_slope_with_pressure_meV_per_GPa": -37.6, "gap_slope_with_log_volume_eV": 2.94, "least_direct_gap_slope_with_log_volume_eV": 2.95, "hydrostatic_bulk_modulus_GPa": 78.1}, "ground_state": {"method": "r²SCAN", "program": "dft", "energy_above_hull_meV_per_atom": 114, "band_gap_eV": 2.76, "band_gap_with_spin_orbit_eV": 2.59, "magnetic_order": "none"}, "notes_on_the_results": {"notes": ["With 2% less and more volume (steps of 0.02 in ln V), and the shape and atoms relaxed, the pressure changes by +1.66 and −1.47 GPa, which is a bulk modulus of 78.1 GPa. Each 1% of volume changes a by 0.22%, b by 0.30% and c by 0.48%.", "The r²SCAN gap changes by −59 meV when squeezed and by +58 meV when stretched, so dE/d ln V is 2.94 eV and dE/dP is −37.6 meV per GPa.", "The least direct gap changes by −60 meV when squeezed and by +58 meV when stretched, so its dE/d ln V is 2.95 eV and its dE/dP is −37.8 meV per GPa.", "A small strain leads to a lower energy, so the structure may be unstable, and these results are for it with its symmetry kept.", "The remaining notes are on the crystal's structure and ground state.", "Without spin–orbit coupling, a wide gap in r²SCAN of an oxide of Bi is typically within about 10% of the measured edge of absorption."]}, "run_times": {"this_property": ["r²SCAN relaxation in a fixed cell, 6 runs (20 atoms, 120 k-points): from 26 s (4 steps) to 48 s (7 steps) on 16 vCPUs, summing to 3.7 min.", "r²SCAN single point with band energies, 3 runs (20 atoms): from 11 s (24 k-points, bands at 38 k-points) to 18 s (36 k-points, bands at 52 k-points) on 16 vCPUs (AMD EPYC), summing to 42 s.", "Together these used 70 vCPU-minutes."]}}